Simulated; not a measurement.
{"formula": "CsSb2F7", "space_group": "C2/c", "property": "spin–orbit splittings at the band edges", "method": {"name": "r²SCAN with spin–orbit coupling", "program": "dft", "known_error": "In our tests on 11 semiconductors with no atom heavier than tellurium, r²SCAN's split-off energies were typically 5% under the measured ones (in Carrier and Wei, arXiv:cond-mat/0403409), while its gaps are usually too narrow, and its spin splittings have had only one test against measurement (Sakano et al., arXiv:1205.3005)."}, "notes": ["The bands, and so the gap, were made self-consistent with spin–orbit coupling, with no atom moved.", "The crystal has an inversion, which with time reversal keeps every level twofold, so no band's spins are split.", "Coordinates of k are in the reciprocal axes of the conventional cell.", "The remaining notes are on the crystal's structure and ground state.", "The gap of a halide in r²SCAN is typically 25 to 35% too narrow, by our tests."], "caution": "The crystal's structure or ground state is in some doubt; see the notes after the results.", "structure": {"cell": {"a": 19.683, "b": 5.411, "c": 7.11, "beta": 83.63}, "sites": [["Cs", "4e", 0, 0.7829, 0.25], ["Sb", "8f", 0.1656, 0.256, 0.2357], ["F", "4c", 0.25, 0.25, 0], ["F", "8f", 0.07, 0.3117, 0.3514], ["F", "8f", 0.1182, 0.1253, 1.0313], ["F", "8f", 0.1606, 0.4064, 0.6473]], "relaxed_in": "r²SCAN", "starting_structure": "a calculated one from the Materials Project"}, "values": {"r²SCAN_gap_without_the_coupling_eV": 4.91, "r²SCAN_gap_with_the_coupling_eV": 4.85, "valence_top_at": "zone-boundary point k = (1, 0, 0)", "conduction_bottom_at": "zone-boundary point k = (0.5, 0.5, 0.5)", "valence_spin_splitting_meV": 0, "valence_spin_splitting_coefficient_α_eV_Å": 0, "conduction_spin_splitting_meV": 0, "conduction_spin_splitting_coefficient_α_eV_Å": 0}, "ground_state": {"method": "r²SCAN", "program": "dft", "energy_above_hull_meV_per_atom": 20, "magnetic_order": "none"}, "notes_on_the_results": {"notes": ["Without the coupling, neither edge is a threefold level that lies clear of the other bands, so no split-off energy is given.", "The remaining notes are on the crystal's structure and ground state.", "The crystal's relaxation moved far from the starting structure.", "The crystal lies 20 meV per atom above another structure of this formula, a measured one (COD 4343796) in space group C2/c too but with its atoms arranged differently."]}, "run_times": {"this_property": ["r²SCAN+SOC single point with band energies (20 atoms, 30 k-points, with a search for the band edges over many further k-points): 22 s on 16 vCPUs (AMD EPYC)."]}}